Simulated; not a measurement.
{"formula": "PdCuAuIn", "space_group": "F-43m", "property": "Bader charges", "method": {"name": "r²SCAN, with Bader's analysis of the density", "program": "our DFT code", "known_error": "In our tests on over 100 crystals, our DFT code's and VASP's mean charges of an element differed by 0.01 e in the median, and by about 0.3 e at most, in perchlorates, where our DFT code's match a calculation with all the electrons."}, "notes": ["A Bader charge is not an oxidation state: in a salt it's usually smaller, and in an alloy it also counts how the atoms share the space.", "Our own script averages the atoms' charges, and gives any maximum of the density on a bond between two like atoms of a non-metal or metalloid to those atoms.", "Electrons between the atoms, as in an electride, count as an atom's unless the density has a maximum there.", "The values leave out spin–orbit coupling."], "values": {"mean_charges_e": {"Pd": -0.34, "Cu": 0.15, "Au": -0.5, "In": 0.69}, "mean_basin_volumes_Å3": {"Pd": 16.6, "Cu": 12.6, "Au": 19.4, "In": 15.7}}, "structure": {"cell": {"a": 6.359}, "sites": [["Pd", "4a", 0, 0, 0], ["Cu", "4b", 0.5, 0.5, 0.5], ["Au", "4c", 0.25, 0.25, 0.25], ["In", "4d", 0.75, 0.75, 0.75]], "relaxed_in": "r²SCAN", "starting_structure": "a calculated one from the Open Quantum Materials Database"}, "ground_state": {"method": "r²SCAN", "program": "our DFT code", "energy_above_hull_meV_per_atom": 73, "magnetic_order": "none"}, "run_times": {"this_property": ["Our DFT code, r²SCAN single point with Bader charges (4 atoms, 15×15×15 k-mesh): 27 s on 4 vCPUs (Intel Xeon)."]}}